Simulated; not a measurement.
{"fragment": "CH3NC", "formula": "C2H3N", "face": "Mo(111)", "about": "Part of a network of reactions for the thermal atomic layer deposition of Mo on itself. The slab was cut from the crystal at rev-vdW-DF2's lattice (a = 3.149 Å), and is 9.7 Å thick, with its lowest 50% of atoms held. In rev-vdW-DF2 its surface energy is 8% above that of the lowest face that was tried, (110). In rev-vdW-DF2's tests of this slab with Cl, CO and an adatom, a finer k-mesh than the energies' moved an energy of adsorption by up to 0.03 eV (1.5%), a wider cell (where the site was the same) by 0.010 eV (0.6%), and more held layers by 0.06 eV (3.7%), where the percentages are of those energies' mean size.", "method": "Plane-wave PAW DFT. rev-vdW-DF2 made the structures and vibrations, from starts that learned potentials proposed, and r²SCAN+rVV10, optB88-vdW and RPBE are single points on those structures. optB88-vdW is close kin to rev-vdW-DF2, so their agreement shows little, and RPBE has no dispersion, so it binds large fragments too weakly. A star marks what is adsorbed. Each fragment is alone in its cell on a clean face, where a film that grows is crowded and rough. Energies are electronic, with no zero-point energy unless they say so. The slab is Mo84, with its lowest 42 atoms held, in a cell of 1.20 nm² by 27.5 Å, with a dipole correction. Its k-mesh is 2×2 shifted for structures and 3×3 shifted for energies, which are extrapolated from a Gaussian smearing of 0.2 eV. Each energy had a search for lower electronic states. rev-vdW-DF2's also tested for a magnet, and the other methods have spin only where it found one. Free molecules and solids were relaxed in rev-vdW-DF2 too, in cells and meshes of their own, and each method has one cutoff for them and the slab. Atoms count as bonded within 1.22 times the sum of their covalent radii plus 0.1 Å, and hollows of different stacking aren't told apart. Wavenumbers are with the slab held still, so by the reduced mass the stretch of a bond to one of its atoms is too low, by up to about half where that atom is much the lighter.", "search": "The learned potential PET-MAD relaxed 112 starts, which were made by docking it at random sites. It then tried 64 changes to the lowest. Another learned potential relaxed 144 more starts. DFT relaxed 5 of the proposed structures.", "known_errors": ["Against 9 binding energies of H, O and small molecules on Ru, Rh and Ir, derived from measurements, the mean absolute error was 0.33 eV (29% of the mean size) in rev-vdW-DF2, 0.49 (43%) in r²SCAN+rVV10, 0.33 (29%) in optB88-vdW and 0.29 (25%) in RPBE. In rev-vdW-DF2, all of them were too strong. RPBE's error is mostly that of NH₃ and two alkanes, which it binds too weakly or not at all. In rev-vdW-DF2, 7 differences between them of over 0.2 eV (0.61 on average) were 25% off, and 100% had the right sign. So rev-vdW-DF2 missed our pass mark (0.2 eV and 25%, with differences under 50% off and 85% right in sign). Trends between faces are barely tested. No measured case had a halogen, a precursor or a large ligand, or was on Mo or a compound.", "A random 75 early fragments were searched again, about three times as hard and from another seed. In rev-vdW-DF2 that found a state over 0.1 eV lower (3% of a mean formation energy) in 6 of them, by at most 0.8 eV. The larger ones among them had had about 50 to 65 starts on PET-MAD, where later ones have 112."], "formation_energy_eV": {"reaction": "2 CH4(g) + NH3(g) → CH3NC* + 4 H2(g)", "rev-vdW-DF2": 1.41, "r²SCAN+rVV10": 1.65, "optB88-vdW": 1.44, "RPBE": 2.56, "range": "1.15 eV, 65% of their mean size (0.24 eV without RPBE)", "signs": "agree"}, "in_rev-vdW-DF2": {"bonded": "C to 4 Mo; N to 3 Mo", "bonds_to_the_slab_Å": {"C1–Mo(s)": [2.15, 2.17, 2.3, 2.37], "N2–Mo(s)": [2.27, 2.39, 2.42]}, "own_bonds_Å": {"C1–N2": 1.43, "N2–C3": 1.48, "C3–H4": 1.1, "C3–H5": 1.1, "C3–H6": 1.1}, "bader_charge_e": -1.32, "bader_charges_e": {"C1": -0.51, "N2": -1.13, "C3": 0.29, "H4": 0.02, "H5": 0.01, "H6": 0.01}, "work_function_eV": {"clean": 4.27, "with_it": 4.0}, "d_band_centre_of_the_bonded_atoms_when_clean_eV": -0.16, "largest_move_of_a_slab_atom_Å": 0.21, "wavenumbers_cm-1": "125 131 157 199 292 327 338 552 849 1061 1077 1116 1379 1419 1434 2897 2954 3019", "poses_and_their_eV_above_it_on_the_structures_mesh": [["C to 4 Mo; N to 3 Mo", 0.0], ["C to 4 Mo; N to 1 Mo", 0.13], ["C to 4 Mo; N to 1 Mo", 0.15], ["C to 4 Mo; N to 2 Mo", 0.17]], "structure_Å": "C1 0.00 0.00 0.43; N2 0.73 -1.06 1.05; C3 0.78 -1.09 2.53; H4 1.29 -2.01 2.85; H5 1.33 -0.21 2.91; H6 -0.24 -1.07 2.96; Mo(s) 0.52 -0.15 -1.64; Mo(s) -2.07 0.32 -0.67; Mo(s) -1.07 -2.00 0.03; Mo(s) -0.29 2.11 0.03; Mo(s) 1.38 -2.62 -0.64; Mo(s) 2.88 -0.59 0.02"}, "run_times": ["a search for a fragment's poses with the learned potential PET-MAD (90 atoms): 598 s on 16 vCPUs (Intel Xeon).", "relaxations with a learned potential, and not DFT (90 atoms): 22 s on one shared H100.", "rev-vdW-DF2 relaxation of a slab, 6 runs (84 to 90 atoms): 71 to 443 s each on 16 vCPUs (AMD EPYC, Intel Xeon).", "rev-vdW-DF2 single point on a slab, with a search for lower electronic states, 3 runs (84 to 90 atoms): 73 to 596 s each on 16 vCPUs (AMD EPYC, Intel Xeon).", "r²SCAN+rVV10 single point on a slab, with a search for lower electronic states, 2 runs (84 to 90 atoms): 220 to 288 s each on 16 vCPUs (AMD EPYC).", "optB88-vdW single point on a slab, with a search for lower electronic states, 2 runs (84 to 90 atoms): 70 to 227 s each on 16 vCPUs (AMD EPYC, Intel Xeon).", "RPBE single point on a slab, with a search for lower electronic states, 2 runs (84 to 90 atoms): 68 to 80 s each on 16 vCPUs (AMD EPYC).", "rev-vdW-DF2 force constants of an adsorbate by finite differences in the DFT code (90 atoms): 1,041 s on 16 vCPUs (AMD EPYC)."]}